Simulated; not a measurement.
{"formula": "Sc5MgAl3", "space_group": "P6_3/mcm", "property": "electric field gradients and quadrupole couplings", "method": {"name": "r²SCAN", "program": "dft", "known_error": "In our tests on 74 crystals, none a known magnet or with a U, 83 quadrupole couplings lay typically 10% from the measured ones, but small ones can be far off, and in four salts with nearly degenerate d orbitals Fe's Mössbauer splittings were mostly 1.6 to 3 times too large."}, "notes": ["The gradients are for atoms at rest. Vzz is the tensor's principal value of largest size. A coupling is the size of eQVzz/h, for the isotope's tabulated quadrupole moment Q (Stone, IAEA, INDC(NDS)-0833, 2021). A site's number counts its element's sites in the structure's order.", "The gradients are those of the magnetic state, whose order, uneven filling of the orbitals or slight distortion can give a site a gradient or an asymmetry that the structure's symmetry forbids. Where it makes a site's atoms differ, the largest is given. An NQR line leaves out the hyperfine field of that order, which would split it."], "caution": "Some of these results are doubtful; see the notes after them.", "values": {"sites": {"Sc1": {"Vzz_1e21_V_per_m2": -0.74, "asymmetry": 0.0, "isotope": "45Sc", "quadrupole_coupling_size_MHz": 3.91, "highest_NQR_line_MHz": 0.839}, "Sc2": {"Vzz_1e21_V_per_m2": -1.48, "asymmetry": 0.88, "isotope": "45Sc", "quadrupole_coupling_size_MHz": 7.89, "highest_NQR_line_MHz": 1.55}, "Mg": {"Vzz_1e21_V_per_m2": -0.56, "asymmetry": 0.0, "isotope": "25Mg", "quadrupole_coupling_size_MHz": 2.69, "highest_NQR_line_MHz": 0.806}, "Al": {"Vzz_1e21_V_per_m2": -1.19, "asymmetry": 0.23, "Vzz_axis": "at right angles to c", "isotope": "27Al", "quadrupole_coupling_size_MHz": 4.22, "highest_NQR_line_MHz": 1.25}}}, "structure": {"cell": {"a": 8.474, "c": 6.066}, "sites": [["Sc", "4d", "1/3", "2/3", 0], ["Sc", "6g", 0.3166, 0, 0.25], ["Mg", "2b", 0, 0, 0], ["Al", "6g", 0.6508, 0, 0.25]], "relaxed_in": "r²SCAN", "starting_structure": "a calculated one from the Alexandria database"}, "ground_state": {"method": "r²SCAN", "program": "dft", "energy_above_hull_meV_per_atom": 13, "magnetic_order": "ferromagnetic", "kind_of_order_is_decided_in_this_method": false}, "notes_on_the_results": {"notes": ["By Löwdin's projections, Al's p orbital along the axis of Vzz holds 1.01 electrons, and the two across it 0.97 each on average. These counts move charge from anions to cations, so they compare only between sites with like neighbours, and to about 0.03 electron. In our tests an imbalance of under 0.2 electron followed the gradient poorly.", "At Sc1, Sc2 and Mg, a coarser mesh of k-points may change the gradient by up to a quarter, or by 0.04 × 10²¹ V/m² where it is small.", "Where the asymmetry is near 1, Vzz's sign and axis say little.", "The remaining notes are on the crystal's structure and ground state.", "The magnetic order is undecided, since the lowest states are too close to rank with confidence. DFT often gives a metal weak moments that the real one lacks, so this one's may not be real."]}, "run_times": {"this_property": ["r²SCAN single point with electric field gradients, 2 runs (18 atoms, spin-polarised): 31 s (288 k-points) and 46 s (704 k-points) on 16 vCPUs (AMD EPYC).", "r²SCAN single point (18 atoms, 288 k-points, spin-polarised): 39 s on 16 vCPUs (AMD EPYC).", "Together these used 31 vCPU-minutes."]}}